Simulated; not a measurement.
{"formula": "Li2CuCl4", "space_group": "C2/m", "property": "magnetic ordering temperature, exchange couplings and magnons", "method": {"name": "r²SCAN+U (U = 3 eV on Cu) fit to collinear orders' energies, with a classical Monte Carlo", "program": "The DFT code and UppASD 6.0.2", "known_error": "Our tests had too few crystals with such spins to give its error."}, "notes": ["The couplings are from the energies of collinear orders, with the relaxed crystal held. 18 runs were made, in cells of up to 28 atoms. The k-meshes have 18 to 45 points.", "Without a U, this fit gave KCuF₃ five times its measured temperature, so with spins on Cu its temperatures may be far too high.", "The Curie–Weiss temperature is much rougher than an ordering temperature, and can have the wrong sign where couplings compete.", "A coupling's neighbours are the number of such pairs that an atom of its first site has, on average.", "With the same couplings, quantum spins S would have mean-field and Curie–Weiss temperatures (S + 1)/S times as large as these classical ones.", "With a U the couplings and magnons may still be too strong. Classical spins order too low, which can hide that in the temperature.", "The remaining notes are on the crystal's structure and ground state.", "In our tests on five chlorides and bromides, the gap in r²SCAN with a U was up to 1.5 eV too narrow.", "r²SCAN+U can choose the wrong magnetic order, or give one to a crystal that really has none."], "caution": "Some of these results are doubtful; see the notes after them.", "structure": {"cell": {"a": 7.347, "b": 9.919, "c": 3.683, "beta": 93.72}, "sites": [["Li", "4e", 0.25, 0.25, 0], ["Cu", "2c", 0, 0, 0.5], ["Cl", "4h", 0, 0.235, 0.5], ["Cl", "4i", 0.2379, 0, 0.9375]], "relaxed_in": "r²SCAN+U (U = 3 eV on Cu)", "starting_structure": "a calculated one, made by putting other elements into a structure from the Materials Project or the Crystallography Open Database and relaxing it with the learned potential PET-OMat"}, "values": {"neel_temperature_K": 7.5, "mean_field_temperature_K": 18, "curie_weiss_temperature_K": -18, "model_keeps_the_order": true, "magnon_bandwidth_meV": 9.2, "fastest_magnon_speed_km_per_s": 7.0, "mean_spins_with_what_they_induce_μB": {"Cu": 1.0}, "chief_couplings": [{"pair": "Cu–Cu", "distance_Å": 7.06, "neighbours": 4, "spins": "opposed", "J_meV": -1.15}]}, "ground_state": {"method": "r²SCAN+U", "program": "dft", "energy_above_hull_meV_per_atom": 9, "magnetic_order": "antiferromagnetic"}, "notes_on_the_results": {"notes": ["They are fitted to E = −Σ J e·e over pairs of unit vectors, so a positive J favours parallel spins. There are 6 couplings, out to 7.4 Å, which take in those of longer bonds. Of the couplings, 5 are too small to tell from none, and taken as none. The fit misses the energies by 0.16 meV per spin, where those energies span 4.9 meV per spin. So large a misfit could hide weak couplings that matter, so the results are rough.", "All of one atom's couplings add up to: Cu +4.60 meV. In such a sum each counts as positive where it favours this order. In the model, parallel spins lie 4.6 meV per spin above this order, with the structure held.", "In the model this order is stable against every small turn, so no spiral, canting or other order lies lower.", "In one direction its order has next to no stiffness, since its layers or chains are hardly coupled or since couplings cancel, and a lone layer or chain of such spins never quite orders. So the Monte Carlo's figure is only an estimate: the temperature at which the order spreads across the finite sample that was simulated, or across one of its layers. Whether and where the real crystal orders would depend on its anisotropy and on quantum fluctuations, which are left out.", "The magnons are from linear spin-wave theory without anisotropy. The long waves' speed in the slowest direction couldn't be settled."]}, "run_times": {"this_property": ["r²SCAN+U single point, 10 runs (14 atoms, spin-polarised): from 9 s (45 k-points) to 24 s (36 k-points) on 4 vCPUs, summing to 2.5 min.", "r²SCAN+U single point, 8 runs (28 atoms, spin-polarised): from 10 s to 21 s (both of those: 24 k-points) on 16 vCPUs (Intel Xeon), summing to 2.2 min.", "UppASD, classical Heisenberg Monte Carlo temperature scan with the model's ground state and spin waves (2 spins and 4 couplings per cell, supercells of some thousands of spins): 23 s on 16 vCPUs (Intel Xeon).", "Together these used 52 vCPU-minutes."]}}